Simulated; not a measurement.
{"formula": "Zr10In3Sb3", "space_group": "P-62m", "property": "plasma frequency and Fermi velocity", "method": {"name": "r²SCAN", "program": "The DFT code and BoltzTraP2 26.3.1", "known_error": "In our tests on 28 metals, its plasma frequencies missed the measured ones by 13% in the median and were mostly too high, most of all in the magnets Fe and FeSn, at 1.7 and 2.6 times the measured."}, "notes": ["BoltzTraP2 interpolated the bands from 144 irreducible k-points. The sums over the Fermi surface are at 300 K, without spin–orbit coupling. The plasma frequency is Drude's, unscreened. All electrons are taken to have one mean free path λ, which isn't calculated. Correlations that make electrons heavier are left out."], "values": {"plasma_frequency_eV": 2.24, "rms_fermi_velocity_1e5_m_per_s": 3.12, "resistivity_times_mean_free_path_1e-16_ohm_m2": 33.0, "lowest_plasma_frequency_eV": 1.86, "highest_plasma_frequency_eV": 2.85, "resistivity_times_mean_free_path_along_best_axis_1e-16_ohm_m2": 22.4, "resistivity_times_mean_free_path_along_worst_axis_1e-16_ohm_m2": 43.1}, "structure": {"cell": {"a": 8.512, "c": 5.782}, "sites": [["Zr", "3f", 0.2483, 0, 0], ["Zr", "3g", 0.753, 0, 0.5], ["Zr", "4h", "1/3", "2/3", 0.2494], ["In", "3f", 0.6093, 0, 0], ["Sb", "3g", 0.3917, 0, 0.5]], "relaxed_in": "r²SCAN", "starting_structure": "a calculated one, made by putting other elements into a structure from the Materials Project or the Crystallography Open Database and relaxing it with the learned potential PET-OMat"}, "ground_state": {"method": "r²SCAN", "program": "dft", "energy_above_hull_meV_per_atom": 4, "magnetic_order": "none"}, "notes_on_the_results": {"notes": ["The plasma frequency is 1.86 eV in the ab plane and 2.85 along c, with a root mean square of 2.24. On their own k-mesh, these sums have 0.45 states per eV and atom at the Fermi level.", "The resistivity times λ is 43.1 × 10⁻¹⁶ Ω m² in the ab plane and 22.4 along c, with a harmonic mean of 33.0."]}, "run_times": {"this_property": ["r²SCAN single point with band energies, 5 runs (16 atoms, 175 k-points): from 14 s (bands at 35 k-points) to 67 s (bands at 320 k-points) on 16 vCPUs (AMD EPYC), summing to 3.0 min.", "BoltzTraP2, band interpolation and Boltzmann transport, 3 runs (16 atoms, 9 bands): from 3 s (35 irreducible k-points) to 4 s (144 irreducible k-points) on 4 vCPUs (AMD EPYC), summing to 10 s.", "Together these used 48 vCPU-minutes."]}}